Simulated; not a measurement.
{"formula": "Ag4(SO4)Te", "space_group": "P2_13", "property": "elastic stiffness", "method": {"name": "r²SCAN, from the stresses under strains of about 1% with the atoms relaxed, at 0 K", "program": "dft", "known_error": "In our tests of r²SCAN on semiconductors and insulators without moments, the bulk modulus was typically 6% from the measured one (167 crystals), and the shear modulus 4%, mostly too high (57)."}, "notes": ["The constants are the independent ones, in Voigt's notation.", "The first three moduli are a polycrystal's, as Hill's means of Reuss's and Voigt's bounds, and they give the sound speeds and the Debye temperature. The hydrostatic bulk modulus is a single crystal's, in the limit of zero pressure. The minimum conductivity is Cahill's estimate of what vibrations alone would carry in the same solid fully disordered, at high temperature, and isn't the crystal's.", "An elastically stable crystal can still have unstable vibrations.", "The values leave out spin–orbit coupling.", "The remaining notes are on the crystal's structure and ground state.", "r²SCAN puts Cu's and Ag's filled d levels too high, so such a compound's gap is typically 0.8 to 1.5 eV too narrow, and can close."], "caution": "The crystal's structure or ground state is in some doubt; see the notes after the results.", "structure": {"cell": {"a": 8.742}, "sites": [["Ag", "4a", -0.009, -0.009, -0.009], ["Ag", "12b", 0.0256, 0.0979, 0.2921], ["Te", "4a", 0.6789, 0.6789, 0.6789], ["S", "4a", 0.3735, 0.3735, 0.3735], ["O", "4a", 0.2767, 0.2767, 0.2767], ["O", "12b", 0.0397, 0.5129, 0.7797]], "relaxed_in": "r²SCAN", "starting_structure": "a calculated one from the Materials Project"}, "values": {"bulk_modulus_GPa": 43.8, "shear_modulus_GPa": 16.0, "young_modulus_GPa": 42.7, "poisson_ratio": 0.34, "elastically_stable": true, "elastic_constants_GPa": {"C11": 67.2, "C12": 32.1, "C44": 15.0}, "density_g_per_cm3": 6.51, "hydrostatic_bulk_modulus_GPa": 43.8, "bulk_modulus_bounds_GPa": [43.8, 43.8], "shear_modulus_bounds_GPa": [15.9, 16.0], "universal_anisotropy_index": 0.03, "bulk_over_shear_modulus": 2.74, "young_moduli_along_x_y_z_GPa": [46.4, 46.4, 46.4], "linear_compressibilities_along_x_y_z_per_TPa": [7.61, 7.61, 7.61], "longitudinal_sound_speed_km_per_s": 3.16, "transverse_sound_speed_km_per_s": 1.57, "mean_sound_speed_km_per_s": 1.76, "debye_temperature_K": 205, "minimum_lattice_thermal_conductivity_W_per_m_K": 0.54}, "ground_state": {"method": "r²SCAN", "program": "dft", "energy_above_hull_meV_per_atom": 0, "magnetic_order": "none"}, "notes_on_the_results": {"notes": ["The remaining notes are on the crystal's structure and ground state.", "The crystal's relaxation moved far from the starting structure."]}, "run_times": {"this_property": ["r²SCAN relaxation in a fixed cell for the elastic constants, 3 runs (40 atoms, 32 k-points): from 33 s (3 steps) to 3.1 min (7 steps) on 16 vCPUs (AMD EPYC), summing to 6.3 min."]}}